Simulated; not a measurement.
{"formula": "ScAm2TaO6", "space_group": "P2_1/c", "property": "band gap", "method": {"name": "HSE06, without phonons or spin–orbit coupling", "program": "our DFT code", "known_error": "We have no test on such magnets, and in our tests on four magnetic dioxides of actinides HSE06 missed the measured gap by 0.3 eV on average."}, "notes": ["With americium this gap may depend on the code: in our one test, of its diiodide, VASP's was 0.4 eV narrower than our DFT code's.", "HSE06 with spin–orbit coupling isn't set up here for magnets.", "Spin–orbit coupling, which is left out, splits a partly filled f shell, and may change this gap markedly.", "Coordinates of k are in the reciprocal axes of the conventional cell.", "The remaining notes are on the crystal's structure and ground state.", "Rough estimates, from structures that learned potentials relaxed, put some other structures of this formula higher, and DFT didn't calculate them.", "Nearly all the compounds of Am from which the hull is built are copies of like elements' compounds, so a missing competing phase is likelier than usual.", "A partly filled 5f shell has several states in r²SCAN, and a calculation can end in one that is up to 0.1 eV per atom above the lowest, with another gap and another ranking of the magnetic orders. In our tests against measurement, r²SCAN bound trivalent americium too weakly, by about 0.8 eV for each Am atom, and tetravalent by 0.4. So it can make americium divalent where it really isn't.", "The ground state's moments on americium are the spins alone, without the orbital moments that spin–orbit coupling brings. In trivalent americium, the usual kind, the orbital moment cancels the spin, so americium may really have no moment.", "r²SCAN puts the filled 5f levels of americium too high and the empty ones too low, so the real gap may be much wider than r²SCAN's, as it was by 1.5 to 2 eV in our tests of three dioxides.", "r²SCAN can choose the wrong magnetic order, or give one to a crystal that really has none."], "structure": {"cell": {"a": 5.676, "b": 5.73, "c": 9.826, "beta": 125.2}, "sites": [["Sc", "2a", 0, 0, 0], ["Am", "4e", 0.2613, 0.0387, 0.7497], ["Ta", "2d", 0.5, 0, 0.5], ["O", "4e", 0.178, 0.016, 0.2568], ["O", "4e", 0.2668, 0.7136, 0.0411], ["O", "4e", 0.3318, 0.2258, 0.0437]], "relaxed_in": "r²SCAN", "starting_structure": "a guess, made by putting other elements into another crystal's structure, with its cell estimated from like compounds, by learned potentials and a fit to DFT's volumes"}, "values": {"band_gap_eV": 1.24, "gap_type": "indirect", "valence_top_at": "zone-boundary point k = (0, 0.5, 0.5)", "conduction_bottom_at": "Γ", "least_direct_gap_eV": 1.3, "least_direct_gap_at": "Γ", "band_gap_with_spin_orbit_eV": null}, "ground_state": {"method": "r²SCAN", "program": "our DFT code", "energy_above_hull_meV_per_atom": 0, "band_gap_eV": 0.35, "band_gap_with_spin_orbit_eV": 0.0, "magnetic_order": "antiferromagnetic"}, "run_times": {"this_property": ["Our DFT code, HSE06 single point with band energies (20 atoms, 36 k-points, bands at 7 k-points, spin-polarised): 8.4 min on 16 vCPUs (Intel Xeon).", "Our DFT code, PBEsol+U single point (20 atoms, 12 k-points, spin-polarised): 24 s on 4 vCPUs (Intel Xeon).", "Our DFT code, HSE06 single point (20 atoms, 36 k-points, spin-polarised): 5.9 min on 16 vCPUs (Intel Xeon).", "Together these used 3.8 vCPU-hours."]}}